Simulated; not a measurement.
{"material": "amorphous Ta₀.₆Hf₀.₄O₂.₃ on Ge₇Sn", "family": "amorphous insulators on silicon, germanium and other cubic channels", "design": {"channel": "Ge7Sn", "host": "Ta", "guest": "Hf", "share": 0.4, "nitrogen": 0}, "what": "one periodic stack of amorphous Ta₀.₆Hf₀.₄O₂.₃ and Ge₇Sn(001), with two interfaces", "formula": "Hf16Sn12Ta24Ge76O108", "method": "A stack is periodic, with two abrupt interfaces on Ge₇Sn(001), and has no native oxide, interlayer, hydrogen or fixed charge. The insulator has just enough extra anions to take the electrons of the faces' cut bonds. The channel is an unstrained, ordered cell of eight atoms, and not a random alloy. The insulator was melted and quenched between the faces by the learned potential PET-MAD, with every mass set to 25 u, under restraints that keep the channel whole, its back bonds free of anions, the anions apart and the film unpolarised. Then r²SCAN relaxed it for up to about eight steps at one k-point, with the channel's inner planes held, and lined up the two sides by the potentials at their atoms. The insulator's edges are medians over 6 cells of the glass alone, which PET-MAD quenched and r²SCAN relaxed. They are from PBE0 with 1/ε∞ of exact exchange, in one snapshot of PET-MAD's zero-point and 300 K vibrations. The channel's edges are HSE06's at r²SCAN's lattice, with the valence edge raised as spin–orbit coupling raises r²SCAN's. The code is our DFT code, but for the channel's lattice and spin–orbit shift and the glass's ε∞, which are VASP's.", "check_against_measurements": {"summary": "This method failed its check, against internal photoemission from one group on 12 channels and photoemission from seven groups on silicon. Between channels, a change in the insulator's conduction edge over the channel's valence edge was 0.68 eV off (root mean square), where 0.5 was allowed and predicting no change gives 0.70. A change of insulator was 0.69 eV off for electrons, against 0.64, and 0.87 for holes, against 0.92. Without silica, both were about twice as far off as predicting no change. Against internal photoemission, the conduction edges of insulators other than silica lay 0.5 eV too low on silicon, on average, and 0.5 eV too high on germanium. Barriers for holes were 0.7 eV too high on average, and Al₂O₃'s and HfO₂'s on silicon 0.9 to 2.3 eV too high. Nine of the alloy channels weren't compared, SiGe among them. The channel's gap, which the barrier for electrons subtracts, is unchecked, as are the density, the permittivity and the bonds.", "properties": {}}, "caveats": ["The potential feels no long-range field, and it sets where the ions near the interface end up, and so the interface's dipole. Melting eight pairs again in r²SCAN moved their mean barriers by up to 0.7 eV, and the standard errors leave that out.", "A stack has a gap if r²SCAN gives it over 0.3 eV at its one k-point. The others are averaged in, and the mean is unsound if they are the majority.", "By our own rule, a cell is partly crystallised if its cations' strongest Bragg peak is over half a perfect crystal's. Glassy ones have 0.15 to 0.4 of it, and some lie between.", "The hybrid's gaps of these glasses can miss those of real films by about 2 eV either way. Silica's is 9.9 eV against a measured 8.9 (Afanas'ev and Stesmans, 2000)."], "caution": "Some of these results are doubtful; see the notes after them.", "this_stack": {"electron_barrier_ev": 2.146, "hole_barrier_ev": 3.471, "r2scan_gap_at_one_k_point_ev": 0.526}, "mean_of_all_stacks": {"electron_barrier_ev": 2.218, "hole_barrier_ev": 3.394, "percent_with_a_gap": 80.0}, "partly_crystallised": false, "strongest_bragg_peak_of_the_cations": 0.28, "mean_atom_of_the_channel_faces": {"bonds_to_insulator_anions": 2.062, "bonds_to_insulator_cations": 0.0, "bonds_along_the_face": 0.0, "share_with_under_four_bonds": 0.062}, "largest_force_left_ev_angstrom": 0.536, "quench_ps": 13.8, "structure_from_learned_potential": {"lattice_angstrom": [[11.592, 0.0, 0.0], [0.0, 11.592, 0.0], [0.0, 0.0, 33.734]], "sites_fractional": [["Ge", 0.0317, 0.0069, 0.4283], ["Ge", 0.216, 0.2339, 0.4313], ["Ge", 0.0291, 0.5336, 0.4204], ["Ge", 0.2371, 0.7498, 0.4186], ["Ge", 0.5556, 0.0253, 0.4418], ["Ge", 0.744, 0.2515, 0.4391], ["Ge", 0.5072, 0.5027, 0.4429], ["Ge", 0.7063, 0.7249, 0.4619], ["Ge", 0.1288, 0.3759, 0.3839], ["Sn", 0.3847, 0.1183, 0.3961], ["Ge", 0.1295, 0.8858, 0.3784], ["Sn", 0.3915, 0.6177, 0.388], ["Ge", 0.6255, 0.38, 0.3936], ["Sn", 0.8739, 0.126, 0.3912], ["Ge", 0.6448, 0.8651, 0.3939], ["Sn", 0.8484, 0.6527, 0.3942], ["Ge", 0.0016, 0.2531, 0.344], ["Ge", 0.2591, 0.0077, 0.3424], ["Ge", 0.997, 0.7535, 0.3441], ["Ge", 0.2528, 0.4981, 0.3428], ["Ge", 0.5037, 0.2544, 0.348], ["Ge", 0.7467, 0.9954, 0.3455], ["Ge", 0.5116, 0.7607, 0.3455], ["Ge", 0.7473, 0.5005, 0.3469], ["Ge", 0.125, 0.125, 0.3021], ["Ge", 0.375, 0.375, 0.3021], ["Ge", 0.125, 0.625, 0.3021], ["Ge", 0.375, 0.875, 0.3021], ["Ge", 0.625, 0.125, 0.3021], ["Ge", 0.875, 0.375, 0.3021], ["Ge", 0.625, 0.625, 0.3021], ["Ge", 0.875, 0.875, 0.3021], ["Ge", 0.0041, 0.9959, 0.2606], ["Ge", 0.2459, 0.2541, 0.2606], ["Ge", 0.0041, 0.4959, 0.2606], ["Ge", 0.2459, 0.7541, 0.2606], ["Ge", 0.5041, 0.9959, 0.2606], ["Ge", 0.7459, 0.2541, 0.2606], ["Ge", 0.5041, 0.4959, 0.2606], ["Ge", 0.7459, 0.7541, 0.2606], ["Ge", 0.125, 0.375, 0.2162], ["Sn", 0.375, 0.125, 0.2162], ["Ge", 0.125, 0.875, 0.2162], ["Sn", 0.375, 0.625, 0.2162], ["Ge", 0.625, 0.375, 0.2162], ["Sn", 0.875, 0.125, 0.2162], ["Ge", 0.625, 0.875, 0.2162], ["Sn", 0.875, 0.625, 0.2162], ["Ge", 0.0041, 0.2541, 0.1718], ["Ge", 0.2459, 0.9959, 0.1718], ["Ge", 0.0041, 0.7541, 0.1718], ["Ge", 0.2459, 0.4959, 0.1718], ["Ge", 0.5041, 0.2541, 0.1718], ["Ge", 0.7459, 0.9959, 0.1718], ["Ge", 0.5041, 0.7541, 0.1718], ["Ge", 0.7459, 0.4959, 0.1718], ["Ge", 0.125, 0.125, 0.1303], ["Ge", 0.375, 0.375, 0.1303], ["Ge", 0.125, 0.625, 0.1303], ["Ge", 0.375, 0.875, 0.1303], ["Ge", 0.625, 0.125, 0.1303], ["Ge", 0.875, 0.375, 0.1303], ["Ge", 0.625, 0.625, 0.1303], ["Ge", 0.875, 0.875, 0.1303], ["Ge", 0.9975, 0.0026, 0.0878], ["Ge", 0.238, 0.2682, 0.0876], ["Ge", 0.9975, 0.5025, 0.0863], ["Ge", 0.2501, 0.753, 0.0911], ["Ge", 0.5068, 0.0004, 0.0863], ["Ge", 0.7431, 0.2564, 0.0911], ["Ge", 0.5061, 0.4955, 0.0885], ["Ge", 0.7433, 0.7572, 0.0836], ["Ge", 0.1122, 0.3802, 0.0401], ["Sn", 0.3843, 0.1486, 0.045], ["Ge", 0.1242, 0.8724, 0.051], ["Sn", 0.3888, 0.6413, 0.0443], ["Ge", 0.5989, 0.3434, 0.0485], ["Sn", 0.8679, 0.1398, 0.0421], ["Ge", 0.6262, 0.8891, 0.0367], ["Sn", 0.8688, 0.6252, 0.0363], ["Ge", 0.939, 0.2971, 0.9858], ["Ge", 0.2491, 0.994, 0.0103], ["Ge", 0.0372, 0.748, 0.9998], ["Ge", 0.2308, 0.5359, 0.003], ["Ge", 0.4844, 0.1824, 0.9756], ["Ge", 0.7316, 0.0331, 0.9886], ["Ge", 0.4649, 0.8077, 0.9931], ["Ge", 0.7228, 0.4648, 0.0049], ["O", 0.5991, 0.2775, 0.7796], ["O", 0.6879, 0.9804, 0.8683], ["Ta", 0.1205, 0.6604, 0.6935], ["O", 0.6154, 0.1107, 0.9673], ["Ta", 0.0533, 0.5262, 0.5239], ["O", 0.9948, 0.2192, 0.6341], ["O", 0.6445, 0.145, 0.4559], ["O", 0.2988, 0.8021, 0.7728], ["O", 0.9437, 0.3317, 0.8843], ["O", 0.8404, 0.6907, 0.5954], ["O", 0.8343, 0.9418, 0.7183], ["O", 0.8786, 0.522, 0.527], ["Ta", 0.5307, 0.846, 0.6546], ["O", 0.9972, 0.6406, 0.731], ["O", 0.8173, 0.1777, 0.7571], ["O", 0.8233, 0.4109, 0.7634], ["O", 0.1049, 0.5209, 0.8892], ["O", 0.338, 0.4882, 0.9672], ["Ta", 0.2722, 0.4282, 0.7421], ["O", 0.1973, 0.2704, 0.9136], ["Ta", 0.4859, 0.7475, 0.8885], ["O", 0.7464, 0.3909, 0.8412], ["O", 0.0502, 0.5441, 0.6595], ["O", 0.5691, 0.894, 0.5992], ["O", 0.4943, 0.0962, 0.8161], ["O", 0.5955, 0.836, 0.7952], ["Hf", 0.1903, 0.9394, 0.7565], ["Hf", 0.543, 0.2834, 0.5767], ["O", 0.8921, 0.359, 0.6807], ["O", 0.8893, 0.7652, 0.8493], ["Ta", 0.9126, 0.5677, 0.6208], ["Ta", 0.058, 0.2537, 0.5793], ["O", 0.4968, 0.6328, 0.7685], ["O", 0.0122, 0.3578, 0.5367], ["O", 0.0458, 0.5854, 0.5834], ["O", 0.2486, 0.5955, 0.7141], ["O", 0.2089, 0.4758, 0.5325], ["Hf", 0.8183, 0.2635, 0.6324], ["O", 0.9915, 0.5793, 0.8197], ["Hf", 0.176, 0.7071, 0.5805], ["O", 0.1366, 0.0013, 0.8991], ["O", 0.5256, 0.9782, 0.49], ["O", 0.2354, 0.0107, 0.7021], ["Hf", 0.7294, 0.8432, 0.8321], ["Ta", 0.2473, 0.1166, 0.9173], ["O", 0.9983, 0.9575, 0.6556], ["O", 0.1353, 0.8207, 0.7114], ["Hf", 0.1482, 0.8651, 0.5019], ["O", 0.102, 0.1381, 0.4428], ["O", 0.3952, 0.4148, 0.7081], ["Ta", 0.7891, 0.0953, 0.8814], ["Hf", 0.9465, 0.7029, 0.7816], ["O", 0.8163, 0.0207, 0.9434], ["O", 0.8661, 0.5484, 0.8977], ["O", 0.2231, 0.2449, 0.5556], ["O", 0.1548, 0.7473, 0.6406], ["Ta", 0.7866, 0.4649, 0.7104], ["Ta", 0.7501, 0.2917, 0.7938], ["O", 0.7413, 0.235, 0.9058], ["O", 0.9848, 0.1917, 0.9497], ["O", 0.2671, 0.8076, 0.4652], ["Ta", 0.8868, 0.032, 0.759], ["O", 0.633, 0.7397, 0.8697], ["O", 0.7028, 0.8279, 0.6499], ["O", 0.0528, 0.83, 0.7919], ["O", 0.4421, 0.4421, 0.5667], ["O", 0.1682, 0.0599, 0.9691], ["O", 0.0881, 0.7606, 0.8796], ["Hf", 0.0827, 0.341, 0.6664], ["O", 0.2201, 0.0157, 0.5049], ["O", 0.6314, 0.4537, 0.91], ["Ta", 0.3303, 0.3629, 0.5208], ["O", 0.937, 0.0141, 0.8813], ["O", 0.6087, 0.6061, 0.4616], ["Ta", 0.4922, 0.4784, 0.9448], ["Hf", 0.0534, 0.9014, 0.8492], ["Hf", 0.5146, 0.3404, 0.6701], ["Hf", 0.4453, 0.1887, 0.7662], ["O", 0.127, 0.3978, 0.7238], ["O", 0.3223, 0.3008, 0.7741], ["O", 0.0456, 0.044, 0.7575], ["Hf", 0.2392, 0.0656, 0.5595], ["O", 0.6053, 0.6593, 0.5838], ["O", 0.8509, 0.9576, 0.8064], ["O", 0.8686, 0.2407, 0.5726], ["O", 0.2181, 0.2412, 0.6758], ["O", 0.8529, 0.434, 0.6015], ["O", 0.3336, 0.0432, 0.7728], ["O", 0.1211, 0.6535, 0.4263], ["Hf", 0.1566, 0.9227, 0.6576], ["O", 0.8047, 0.38, 0.9668], ["O", 0.1405, 0.6464, 0.9801], ["O", 0.4931, 0.3153, 0.9503], ["O", 0.266, 0.5336, 0.7879], ["O", 0.0261, 0.4144, 0.9616], ["O", 0.4529, 0.5942, 0.9076], ["O", 0.4353, 0.2362, 0.6282], ["Hf", 0.83, 0.9585, 0.6549], ["Ta", 0.8269, 0.3682, 0.5356], ["O", 0.1994, 0.9593, 0.8231], ["Ta", 0.5528, 0.9842, 0.5465], ["O", 0.8071, 0.3099, 0.4828], ["O", 0.3126, 0.1194, 0.8658], ["O", 0.6135, 0.1231, 0.562], ["Ta", 0.3554, 0.6666, 0.7922], ["O", 0.6611, 0.3768, 0.7011], ["O", 0.8259, 0.5752, 0.6687], ["Ta", 0.0712, 0.3777, 0.9109], ["O", 0.2535, 0.3002, 0.4759], ["O", 0.5036, 0.796, 0.9419], ["O", 0.6477, 0.3061, 0.6271], ["O", 0.7973, 0.1738, 0.8332], ["O", 0.7015, 0.5965, 0.7315], ["Ta", 0.6253, 0.7265, 0.7529], ["O", 0.0382, 0.4912, 0.4702], ["O", 0.5954, 0.5382, 0.9822], ["O", 0.4428, 0.9728, 0.6643], ["O", 0.5696, 0.8092, 0.7108], ["O", 0.3324, 0.6523, 0.5778], ["O", 0.4964, 0.4903, 0.6418], ["O", 0.1295, 0.3721, 0.6116], ["O", 0.6745, 0.8596, 0.5369], ["O", 0.2441, 0.0366, 0.6232], ["O", 0.0696, 0.0965, 0.5697], ["O", 0.3845, 0.6869, 0.8447], ["O", 0.3415, 0.8957, 0.9847], ["O", 0.402, 0.9963, 0.5609], ["O", 0.3885, 0.1066, 0.9423], ["Ta", 0.7731, 0.3974, 0.8958], ["O", 0.8221, 0.9242, 0.5961], ["O", 0.4248, 0.8928, 0.8657], ["O", 0.1746, 0.8706, 0.5638], ["Hf", 0.0009, 0.0152, 0.941], ["Ta", 0.9835, 0.632, 0.8712], ["O", 0.4464, 0.7192, 0.6406], ["Ta", 0.4704, 0.5856, 0.5984], ["O", 0.4309, 0.4491, 0.4836], ["Hf", 0.3383, 0.126, 0.6652], ["O", 0.0137, 0.916, 0.4694], ["O", 0.0041, 0.8592, 0.9648], ["O", 0.4624, 0.1902, 0.7072], ["O", 0.7802, 0.7435, 0.7803], ["Ta", 0.7183, 0.8044, 0.5873], ["O", 0.4334, 0.2419, 0.5323], ["O", 0.6719, 0.3698, 0.5484], ["Ta", 0.3677, 0.0075, 0.8307], ["O", 0.7755, 0.1141, 0.6553], ["O", 0.1074, 0.6893, 0.5216]]}, "structure_after_r2scan": {"lattice_angstrom": [[11.592, 0.0, 0.0], [0.0, 11.592, 0.0], [0.0, 0.0, 33.734]], "sites_fractional": [["Ge", 0.0298, 0.9991, 0.4315], ["Ge", 0.213, 0.2283, 0.4311], ["Ge", 0.0235, 0.523, 0.4195], ["Ge", 0.2277, 0.7418, 0.4256], ["Ge", 0.5519, 0.0093, 0.438], ["Ge", 0.7377, 0.2382, 0.4361], ["Ge", 0.5006, 0.4915, 0.4434], ["Ge", 0.6985, 0.7144, 0.4623], ["Ge", 0.1262, 0.3692, 0.3823], ["Sn", 0.3827, 0.1163, 0.3937], ["Ge", 0.1287, 0.8779, 0.3824], ["Sn", 0.3838, 0.6176, 0.3915], ["Ge", 0.6237, 0.3757, 0.3938], ["Sn", 0.8759, 0.1165, 0.3915], ["Ge", 0.6448, 0.8559, 0.3909], ["Sn", 0.8466, 0.6499, 0.3924], ["Ge", 0.9984, 0.2478, 0.3435], ["Ge", 0.2534, 0.0002, 0.3434], ["Ge", 0.997, 0.752, 0.3445], ["Ge", 0.2514, 0.4972, 0.3437], ["Ge", 0.5048, 0.2537, 0.3472], ["Ge", 0.7447, 0.9925, 0.3449], ["Ge", 0.5065, 0.7542, 0.3457], ["Ge", 0.7447, 0.4984, 0.3464], ["Ge", 0.125, 0.125, 0.3021], ["Ge", 0.375, 0.375, 0.3021], ["Ge", 0.125, 0.625, 0.3021], ["Ge", 0.375, 0.875, 0.3021], ["Ge", 0.625, 0.125, 0.3021], ["Ge", 0.875, 0.375, 0.3021], ["Ge", 0.625, 0.625, 0.3021], ["Ge", 0.875, 0.875, 0.3021], ["Ge", 0.0041, 0.9959, 0.2606], ["Ge", 0.2459, 0.2541, 0.2606], ["Ge", 0.0041, 0.4959, 0.2606], ["Ge", 0.2459, 0.7541, 0.2606], ["Ge", 0.5041, 0.9959, 0.2606], ["Ge", 0.7459, 0.2541, 0.2606], ["Ge", 0.5041, 0.4959, 0.2606], ["Ge", 0.7459, 0.7541, 0.2606], ["Ge", 0.125, 0.375, 0.2162], ["Sn", 0.375, 0.125, 0.2162], ["Ge", 0.125, 0.875, 0.2162], ["Sn", 0.375, 0.625, 0.2162], ["Ge", 0.625, 0.375, 0.2162], ["Sn", 0.875, 0.125, 0.2162], ["Ge", 0.625, 0.875, 0.2162], ["Sn", 0.875, 0.625, 0.2162], ["Ge", 0.0041, 0.2541, 0.1718], ["Ge", 0.2459, 0.9959, 0.1718], ["Ge", 0.0041, 0.7541, 0.1718], ["Ge", 0.2459, 0.4959, 0.1718], ["Ge", 0.5041, 0.2541, 0.1718], ["Ge", 0.7459, 0.9959, 0.1718], ["Ge", 0.5041, 0.7541, 0.1718], ["Ge", 0.7459, 0.4959, 0.1718], ["Ge", 0.125, 0.125, 0.1303], ["Ge", 0.375, 0.375, 0.1303], ["Ge", 0.125, 0.625, 0.1303], ["Ge", 0.375, 0.875, 0.1303], ["Ge", 0.625, 0.125, 0.1303], ["Ge", 0.875, 0.375, 0.1303], ["Ge", 0.625, 0.625, 0.1303], ["Ge", 0.875, 0.875, 0.1303], ["Ge", 0.9993, 0.9984, 0.0877], ["Ge", 0.2382, 0.2658, 0.0871], ["Ge", 0.9983, 0.4993, 0.0867], ["Ge", 0.2517, 0.7516, 0.0907], ["Ge", 0.5058, 0.9983, 0.0861], ["Ge", 0.7438, 0.254, 0.0913], ["Ge", 0.5076, 0.4947, 0.0886], ["Ge", 0.7447, 0.7522, 0.0842], ["Ge", 0.1064, 0.3722, 0.0405], ["Sn", 0.3805, 0.1424, 0.0435], ["Ge", 0.1201, 0.8638, 0.0499], ["Sn", 0.3826, 0.6306, 0.0433], ["Ge", 0.5903, 0.3324, 0.0503], ["Sn", 0.8621, 0.1292, 0.0417], ["Ge", 0.6223, 0.8774, 0.0379], ["Sn", 0.8615, 0.612, 0.036], ["Ge", 0.9391, 0.2795, 0.9875], ["Ge", 0.2448, 0.9835, 0.0089], ["Ge", 0.0326, 0.7314, 0.001], ["Ge", 0.2249, 0.5207, 0.0046], ["Ge", 0.4698, 0.1553, 0.9722], ["Ge", 0.7239, 0.0201, 0.9909], ["Ge", 0.464, 0.7938, 0.9944], ["Ge", 0.7182, 0.443, 0.0065], ["O", 0.5895, 0.2198, 0.7791], ["O", 0.6766, 0.9534, 0.8675], ["Ta", 0.1136, 0.6242, 0.6914], ["O", 0.604, 0.0865, 0.9678], ["Ta", 0.0306, 0.5048, 0.5216], ["O", 0.9828, 0.1867, 0.6337], ["O", 0.6354, 0.1322, 0.4505], ["O", 0.3158, 0.7906, 0.7819], ["O", 0.9198, 0.2963, 0.8851], ["O", 0.8377, 0.6576, 0.5958], ["O", 0.8412, 0.9056, 0.7103], ["O", 0.8598, 0.4973, 0.5257], ["Ta", 0.5362, 0.8179, 0.652], ["O", 0.9877, 0.6079, 0.7278], ["O", 0.8067, 0.1118, 0.7593], ["O", 0.8158, 0.3515, 0.7612], ["O", 0.0823, 0.477, 0.8836], ["O", 0.3301, 0.4615, 0.97], ["Ta", 0.2677, 0.4027, 0.7427], ["O", 0.1817, 0.2279, 0.904], ["Ta", 0.4836, 0.7218, 0.8903], ["O", 0.7232, 0.3514, 0.8372], ["O", 0.0326, 0.5056, 0.6598], ["O", 0.5714, 0.8641, 0.5961], ["O", 0.4771, 0.0232, 0.8068], ["O", 0.5782, 0.7732, 0.797], ["Hf", 0.1733, 0.9045, 0.7484], ["Hf", 0.5308, 0.2507, 0.5773], ["O", 0.8741, 0.3207, 0.6808], ["O", 0.8572, 0.7148, 0.8407], ["Ta", 0.9017, 0.5305, 0.6215], ["Ta", 0.0478, 0.2313, 0.5796], ["O", 0.5018, 0.5959, 0.7566], ["O", 0.9995, 0.3377, 0.5366], ["O", 0.0328, 0.5426, 0.5831], ["O", 0.2424, 0.5628, 0.7124], ["O", 0.199, 0.4702, 0.5309], ["Hf", 0.8076, 0.2276, 0.6301], ["O", 0.9737, 0.5418, 0.8127], ["Hf", 0.1691, 0.6558, 0.578], ["O", 0.1235, 0.9674, 0.8955], ["O", 0.5304, 0.957, 0.4862], ["O", 0.2306, 0.9614, 0.6923], ["Hf", 0.718, 0.8164, 0.8316], ["Ta", 0.2426, 0.0789, 0.9091], ["O", 0.0067, 0.9176, 0.6455], ["O", 0.13, 0.7826, 0.7059], ["Hf", 0.1339, 0.8578, 0.5111], ["O", 0.106, 0.128, 0.4444], ["O", 0.3776, 0.3813, 0.7046], ["Ta", 0.7761, 0.0654, 0.8848], ["Hf", 0.9134, 0.6644, 0.7755], ["O", 0.8079, 0.0027, 0.9455], ["O", 0.8442, 0.514, 0.8916], ["O", 0.2079, 0.2534, 0.5544], ["O", 0.1532, 0.6951, 0.6374], ["Ta", 0.7815, 0.4301, 0.7114], ["Ta", 0.7409, 0.2384, 0.7926], ["O", 0.7183, 0.2074, 0.9053], ["O", 0.9805, 0.1725, 0.9502], ["O", 0.2452, 0.7888, 0.4745], ["Ta", 0.8852, 0.9722, 0.758], ["O", 0.6339, 0.7226, 0.874], ["O", 0.7082, 0.7967, 0.6453], ["O", 0.021, 0.7978, 0.7822], ["O", 0.4347, 0.4121, 0.5653], ["O", 0.1678, 0.0335, 0.9639], ["O", 0.0553, 0.7279, 0.8722], ["Hf", 0.0728, 0.3, 0.669], ["O", 0.2177, 0.0013, 0.5108], ["O", 0.6151, 0.429, 0.9082], ["Ta", 0.318, 0.3546, 0.5227], ["O", 0.9236, 0.9859, 0.884], ["O", 0.6002, 0.5989, 0.4615], ["Ta", 0.4829, 0.4539, 0.9464], ["Hf", 0.0255, 0.8744, 0.8433], ["Hf", 0.5031, 0.3091, 0.6705], ["Hf", 0.4289, 0.1473, 0.7648], ["O", 0.1226, 0.3659, 0.7251], ["O", 0.3225, 0.2754, 0.7744], ["O", 0.037, 0.0116, 0.7492], ["Hf", 0.267, 0.0811, 0.558], ["O", 0.6058, 0.6254, 0.5822], ["O", 0.8667, 0.9317, 0.814], ["O", 0.8627, 0.2077, 0.5707], ["O", 0.2031, 0.1962, 0.6768], ["O", 0.8407, 0.3988, 0.6004], ["O", 0.3027, 0.0176, 0.7657], ["O", 0.1186, 0.6361, 0.4293], ["Hf", 0.1631, 0.8784, 0.6425], ["O", 0.8002, 0.3562, 0.9703], ["O", 0.1371, 0.6319, 0.9809], ["O", 0.4829, 0.2907, 0.9492], ["O", 0.2812, 0.5183, 0.7858], ["O", 0.0229, 0.3904, 0.9589], ["O", 0.439, 0.5785, 0.913], ["O", 0.422, 0.208, 0.6271], ["Hf", 0.8378, 0.9238, 0.6495], ["Ta", 0.8151, 0.3399, 0.5352], ["O", 0.1692, 0.9255, 0.8165], ["Ta", 0.5513, 0.9529, 0.543], ["O", 0.7962, 0.2857, 0.4826], ["O", 0.3059, 0.0619, 0.8584], ["O", 0.6028, 0.0952, 0.5598], ["Ta", 0.3816, 0.642, 0.791], ["O", 0.6404, 0.3702, 0.7036], ["O", 0.8064, 0.5391, 0.6684], ["Ta", 0.0541, 0.3356, 0.9088], ["O", 0.2508, 0.2926, 0.4759], ["O", 0.5, 0.7829, 0.9427], ["O", 0.636, 0.2683, 0.6284], ["O", 0.7933, 0.1397, 0.8355], ["O", 0.7455, 0.5742, 0.7447], ["Ta", 0.6325, 0.698, 0.7502], ["O", 0.0197, 0.4666, 0.468], ["O", 0.5901, 0.5118, 0.9822], ["O", 0.4493, 0.9433, 0.6626], ["O", 0.5817, 0.7817, 0.7078], ["O", 0.3338, 0.622, 0.5768], ["O", 0.489, 0.4562, 0.64], ["O", 0.1206, 0.3397, 0.6154], ["O", 0.6668, 0.8214, 0.533], ["O", 0.2559, 0.0125, 0.6166], ["O", 0.0886, 0.0817, 0.5697], ["O", 0.4273, 0.6297, 0.8417], ["O", 0.3426, 0.8837, 0.987], ["O", 0.4006, 0.9596, 0.5557], ["O", 0.3831, 0.0825, 0.936], ["Ta", 0.7519, 0.3668, 0.8909], ["O", 0.824, 0.8903, 0.5895], ["O", 0.397, 0.8411, 0.863], ["O", 0.1598, 0.8258, 0.5731], ["Hf", 0.998, 0.9928, 0.9406], ["Ta", 0.9665, 0.5897, 0.8645], ["O", 0.45, 0.69, 0.6398], ["Ta", 0.4698, 0.5581, 0.5982], ["O", 0.43, 0.4322, 0.4848], ["Hf", 0.3295, 0.089, 0.6647], ["O", 0.0111, 0.9136, 0.4743], ["O", 0.9968, 0.8401, 0.9654], ["O", 0.4515, 0.1587, 0.7064], ["O", 0.7742, 0.7763, 0.7714], ["Ta", 0.7188, 0.7718, 0.5838], ["O", 0.402, 0.2055, 0.5376], ["O", 0.6614, 0.3365, 0.5496], ["Ta", 0.3447, 0.9435, 0.8212], ["O", 0.7704, 0.074, 0.6497], ["O", 0.0787, 0.6667, 0.5225]]}, "definitions": "The barrier for holes is the channel's valence edge less the insulator's, and that for electrons is the insulator's conduction edge less the channel's. By our own rule, the glass's valence edge passes over one filled level for every 20 anions, which in oxides usually puts it 0.2 to 0.7 eV under the highest, and with nitrogen can put it further. Its conduction edge passes over up to as many empty levels that are spread over fewer than ten atoms.", "notes_on_the_results": {"caveats": ["The channel has next to no gap in this calculation, and any that the real one has would lower the barrier for electrons."]}, "run_times": ["r²SCAN and HSE06 on the channel's crystal in our DFT code (8 atoms): 55 s on 16 vCPUs (Intel Xeon).", "melt, quench and vibrations of the glass with PET-MAD, 6 runs (99 atoms): 2,014 to 2,420 s each on 4 vCPUs (AMD EPYC).", "r²SCAN relaxation of the glass in our DFT code, 6 runs (99 atoms): 110 to 450 s each on 16 vCPUs (AMD EPYC, Intel Xeon).", "levels of the glass in our DFT code, once with HSE06 and twice with dielectric-dependent PBE0, 6 runs (99 atoms): 310 to 580 s each on 16 vCPUs (AMD EPYC, Intel Xeon).", "melt and quench of the insulator on the channel with PET-MAD, 10 runs (236 atoms): 723 to 1,510 s each on 16 vCPUs (AMD EPYC).", "r²SCAN relaxation of the stack in our DFT code, 10 runs (236 atoms): 329 to 1,243 s each on 16 vCPUs (Intel Xeon)."]}